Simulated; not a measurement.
{"formula": "K2MnCrCl6", "space_group": "I4/m", "property": "band gap", "method": {"name": "HSE06, without phonons or spin–orbit coupling", "program": "dft", "known_error": "In our tests on 44 magnetic insulators of 3d metals, HSE06 missed the measured gap, mostly an edge of absorption, by 0.7 eV on average, and was usually too wide."}, "notes": ["Whether the gap is direct is judged in the zone of the magnetic cell, which is twice as large as the crystal's primitive cell and folds its bands.", "Excitations within a partly filled d shell can absorb light far below this gap.", "The remaining notes are on the crystal's structure and ground state.", "r²SCAN+U+rVV10 can choose the wrong magnetic order, or give one to a crystal that really has none."], "structure": {"cell": {"a": 6.779, "c": 10.567}, "sites": [["K", "4d", 0, 0.5, 0.25], ["Mn", "2a", 0, 0, 0], ["Cr", "2b", 0, 0, 0.5], ["Cl", "4e", 0, 0, 0.2355], ["Cl", "8h", 0.1956, 0.3198, 0]], "relaxed_in": "r²SCAN+U+rVV10 (U = 1.7 eV on Mn and 1 eV on Cr)", "starting_structure": "a calculated one from the Alexandria database"}, "values": {"band_gap_eV": 3.1, "gap_type": "indirect", "least_direct_gap_eV": 3.15, "sizes_of_the_largest_moments_within_atomic_spheres_μB": {"Mn": 4.46, "Cr": 3.47}}, "ground_state": {"method": "r²SCAN+U+rVV10", "program": "dft", "energy_above_hull_meV_per_atom": 19, "band_gap_eV": 1.53, "magnetic_order": "antiferromagnetic"}, "run_times": {"this_property": ["HSE06 single point with band energies (20 atoms, 18 k-points, bands at 4 k-points, spin-polarised): 50 s on 16 vCPUs (Intel Xeon)."]}}